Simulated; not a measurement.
{"formula": "CaIr(BO3)2", "space_group": "R-3", "property": "lattice thermal conductivity", "of": {"temperature_K": 600}, "method": {"name": "the phonons' Boltzmann equation with three-phonon, four-phonon and isotope scattering but none by spins, and wave-like tunnelling between branches, on forces from r²SCAN", "program": "The DFT code, phono3py 4.13 and FourPhonon 1.3, with our own scripts for the force constants", "known_error": "In our test of r²SCAN near 300 K on 44 crystals that are bonded in three dimensions, it lay typically 13% above single crystals' measured values and 50% above polycrystals', and one in ten was off by a factor of 2. None of those was a metal or a magnet, or held hydrogen."}, "notes": ["The crystal is taken as perfectly ordered, and any mixing of its elements on one kind of site, as in a solid solution, would usually lower the conductivity, and greatly if their masses differ widely.", "The conductivity is a mean over directions, for the perfect lattice as it is at 0 K, whether or not that survives to this temperature.", "The force constants were fitted to the forces in 70 randomly displaced supercells, with Born charges found by perturbation theory with PBEsol+U, on the crystal as relaxed in that, with a U of 2.5 eV on Ir.", "The strongest bonds set the cubic forces' share, which says little of a loosely held atom.", "The carriers' medians are weighted by the heat that each mode carries, and that of the free path needn't be the product of the other two. These medians follow whichever modes still carry the heat, so more scattering can raise them.", "The carriers' speed along a direction is only its part that way, and the figures that name no direction are of the mean.", "Branches are counted from the lowest at each wavevector.", "The phonons' mesh has 1,089 wavevectors, and a listed mode's share of the heat is that of all its equivalent wavevectors together. The modes nearest Γ also stand for the longer waves that the mesh misses, so their shares, and those of the lowest frequencies, depend on the mesh.", "Tunnelling between branches is in the conductivity, and is left out of the shares of the heat and of the medians.", "The heat capacity and the diffusivity too are the vibrations' alone.", "Wavevectors q are in the reciprocal axes of the conventional cell.", "The values leave out spin–orbit coupling.", "The remaining notes are on the crystal's structure and ground state.", "With spin–orbit coupling a gap in r²SCAN is usually too narrow, so it needn't be nearer the real one than the gap without.", "The magnetic orders were compared without spin–orbit coupling, which is strong on Ir, and can change which is lowest.", "r²SCAN can choose the wrong magnetic order, or give one to a crystal that really has none."], "caution": "The crystal's structure or ground state is in some doubt; see the notes after the results.", "structure": {"cell": {"a": 4.81, "c": 15.864}, "sites": [["Ca", "3a", 0, 0, 0], ["Ir", "3b", 0, 0, 0.5], ["B", "6c", 0, 0, 0.2363], ["O", "18f", 0.0273, 0.2987, 0.2397]], "relaxed_in": "r²SCAN", "starting_structure": "a calculated one from the Open Quantum Materials Database"}, "values": {"conductivity_W_per_m_K": 5.7, "conductivity_by_axis_W_per_m_K": {"a": 7.1, "b": 7.1, "c": 3.0}, "isotopically_pure_conductivity_W_per_m_K": 5.8, "conductivity_in_100_nm_grains_W_per_m_K": 4.4, "conductivity_by_axis_within_one_100_nm_grain_W_per_m_K": {"a": 5.5, "b": 5.5, "c": 2.1}, "frequency_below_which_heat_is_carried_in_100_nm_grains_cm-1": {"50%": 93, "90%": 232}, "percent_of_heat_by_the_lowest_three_branches_in_100_nm_grains": 82, "lattice_thermal_diffusivity_mm2_per_s": 1.7, "isochoric_heat_capacity_MJ_per_m3_K": 3.32, "heat_carriers": {"median_free_path_nm": 20, "median_speed_km_per_s": 3.2, "median_lifetime_ps": 5.1, "percent_of_heat_capacity_that_carries_half_the_heat": 1.1}, "heat_carriers_along_the_best_direction": {"median_speed_km_per_s": 2.7, "median_lifetime_ps": 4.9, "percent_of_heat_capacity_that_carries_half_the_heat": 0.81}, "heat_carriers_along_the_worst_direction": {"median_speed_km_per_s": 2.1, "median_lifetime_ps": 9.2, "percent_of_heat_capacity_that_carries_half_the_heat": 0.3}, "frequency_below_which_heat_is_carried_cm-1": {"50%": 80, "90%": 201}, "percent_of_heat_by_frequency_cm-1": {"0 to 50": 23, "50 to 100": 41, "100 to 150": 21, "150 to 200": 5, "200 to 250": 3, "250 to 300": 2, "over 300": 5}, "percent_of_heat_by_branch": {"1": 23, "2": 32, "3": 32, "4": 2, "5": 2, "6": 1, "7 to 30": 9}, "modes_that_carry_the_most_heat": [{"branch": 3, "at": "q = (1/11, 0, 0)", "equivalent_wavevectors": 6, "frequency_cm-1": 51, "speed_km_per_s": 7.0, "lifetime_ps": 15, "percent_of_heat": 5.3}, {"branch": 2, "at": "q = (1/11, 0, 0)", "equivalent_wavevectors": 6, "frequency_cm-1": 30, "speed_km_per_s": 4.4, "lifetime_ps": 27, "percent_of_heat": 3.7}, {"branch": 3, "at": "q = (0, 0, 1/3)", "equivalent_wavevectors": 2, "frequency_cm-1": 36, "speed_km_per_s": 5.0, "lifetime_ps": 46, "percent_of_heat": 2.9}, {"branch": 1, "at": "q = (0, 1/11, 1/3)", "equivalent_wavevectors": 6, "frequency_cm-1": 32, "speed_km_per_s": 3.5, "lifetime_ps": 34, "percent_of_heat": 2.7}, {"branch": 2, "at": "q = (1/11, 0, 1/3)", "equivalent_wavevectors": 6, "frequency_cm-1": 30, "speed_km_per_s": 3.1, "lifetime_ps": 38, "percent_of_heat": 2.3}, {"branch": 1, "at": "q = (1/11, 0, 0)", "equivalent_wavevectors": 6, "frequency_cm-1": 22, "speed_km_per_s": 3.4, "lifetime_ps": 26, "percent_of_heat": 2.2}, {"branch": 1, "at": "q = (1/11, 0, 1/3)", "equivalent_wavevectors": 6, "frequency_cm-1": 27, "speed_km_per_s": 3.2, "lifetime_ps": 33, "percent_of_heat": 2.1}, {"branch": 3, "at": "q = (0, 1/11, 1/3)", "equivalent_wavevectors": 6, "frequency_cm-1": 58, "speed_km_per_s": 5.8, "lifetime_ps": 8.9, "percent_of_heat": 1.9}], "heat_capacity_weighted_anharmonic_linewidth_percent_of_frequency": 2.6, "cubic_forces_at_classical_thermal_displacements_percent_of_harmonic": 19, "four_phonon_percent_of_heat_carrying_phonons_scattering": 8, "tunnelling_percent_of_conductivity": 7}, "ground_state": {"method": "r²SCAN", "program": "dft", "energy_above_hull_meV_per_atom": 91, "magnetic_order": "antiferromagnetic"}, "notes_on_the_results": {"notes": ["The forces are those of the antiferromagnetic state that was calculated, at 0 K. Its spins then have less symmetry than the crystal, so the fit averages the force constants over their domains, and misses the harmonic forces by 3.2%. Heat that the spins carry is left out, and so is their scattering of phonons. That scattering would lower the lattice's part, above all where the spins are disordered. In our test at 300 K, MnF₂, MnO and MnTe, and NiO and Fe₂O₃ with a U, came out at 0.7 to 1.4 times their measured conductivities, but Cr₂O₃ at 3.4 times.", "The conductivity would be 9% higher without four-phonon scattering, and unchanged in the relaxation-time approximation.", "Our own correction for the longest sound waves, which phono3py's mesh samples poorly, gives 11% of the conductivity.", "The grains' walls are taken to scatter every phonon. The conductivity in grains includes 0.39 W/(m K) of tunnelling, which was calculated again with the walls' scattering added to the modes' widths. The values by axis within one grain include tunnelling.", "Tunnelling isn't calculated again for the mean values without four-phonon scattering and with one isotope of each element, but is held at 0.39 W/(m K).", "By the fitted force constants, the lowest optical mode at Γ is 178 cm⁻¹, with 63% of its kinetic energy on Ca and 29% on O; and the lowest mode of the waves that double the cell, at q = (0, 0, 3/2), is 74 cm⁻¹, moving the atoms mostly perpendicular to c, with 65% of its kinetic energy on Ir and 29% on O. A mode can be low because its atoms are heavy, so these shares needn't show which atom is held most loosely.", "A separate calculation of its harmonic spectrum, by frozen waves, found no imaginary mode at its own wavevectors.", "The remaining notes are on the crystal's structure and ground state.", "Without a U, the gap in r²SCAN of a compound with moments on an open d shell can be several times too narrow.", "Spin–orbit coupling takes the ground state's largest spin moment from 0.48 to 0.29 μB."]}, "run_times": {"this_property": ["Drawing of randomly displaced supercells: 2 s on 4 vCPUs (AMD EPYC).", "r²SCAN single point, 74 runs (spin-polarised): from 48 s (60 atoms, 3×3×3 k-mesh) to 5.0 min (100 atoms, 3×3×3 k-mesh) on 16 vCPUs, summing to 2.6 h.", "PBEsol+U single point, 4 runs (20 atoms, spin-polarised): from 11 s (24 k-points, light settings) to 25 s (40 k-points) on 4 vCPUs (Intel Xeon), summing to 71 s.", "PBEsol+U single point (20 atoms, 192 k-points, spin-polarised): 12 s on 16 vCPUs (AMD EPYC).", "PBEsol+U search for the lowest filling of the orbitals, 2 runs (20 atoms, 18 k-points, spin-polarised, light settings): 8 to 21 s each on 4 vCPUs (Intel Xeon).", "PBEsol+U relaxation (20 atoms, 90 k-points, spin-polarised, 6 steps): 15 s on 16 vCPUs (AMD EPYC).", "PBEsol+U single point with band energies, 3 runs (20 atoms, 192 k-points, spin-polarised): from 11 s (bands at 15 k-points) to 56 s (bands at 346 k-points) on 16 vCPUs, summing to 89 s.", "PBEsol+U DFPT permittivity and Born charges with their ground state (20 atoms, 120 k-points, further k-points of its own for the field's response, spin-polarised): 96 s on 16 vCPUs (Intel Xeon).", "phono3py and FourPhonon, phonon Boltzmann transport with three-phonon scattering and randomly sampled four-phonon processes, after a fit of force constants to given forces (10 atoms, 1,089 three-phonon q-points): 3.6 min on 16 vCPUs (AMD EPYC).", "Together these used 43 vCPU-hours."]}}